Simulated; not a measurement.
{"formula": "LiBa3Ru2O9", "space_group": "Cmcm", "property": "relaxed structure and formation energy", "method": {"name": "r²SCAN", "program": "dft", "known_error": "On oxides and halides in our tests, it missed measured formation enthalpies by 0.07 eV per atom and volumes by 1% on average. Its competing phases and elements may have used any of our builds. Put on one zero, their energies agreed within 0.13 meV per atom in nine of ten, but about one magnetic run in fifty ended in another state."}, "notes": ["A learned potential took the relaxation's first steps, and DFT finished it. No distortion of lower symmetry was looked for, except any that an order of spins or orbitals brings, so the crystal may be unstable against one.", "The hull is built from a list of measured and predicted phases of these elements, in the same method. Most of those were relaxed by a learned potential and then loosely by DFT, which in a few left the potential's cell as it was.", "In our tests the cohesive energies of 22 transition metals missed by 0.4 eV per atom on average, and a compound carries its elements' errors in proportion.", "A label such as Ba1 counts that element's sites, in the structure's order.", "The formation energy is relative to bcc Li, bcc Ba, hcp Ru and O₂ molecules.", "Its gap is called direct or indirect in the zone of the magnetic cell, which is twice as large as the crystal's primitive cell and folds its bands.", "The calculation leaves out spin–orbit coupling, which is strong on Ru, and can change or remove the moments, and with them the order and any gap.", "r²SCAN can choose the wrong magnetic order, or give one to a crystal that really has none."], "caution": "Some of these results are doubtful; see the notes after them.", "values": {"formation_energy_eV_per_atom": -2.154, "energy_above_hull_meV_per_atom": 0, "cohesive_energy_eV_per_atom": 5.21, "band_gap_eV": 0.17, "gap_is_direct": true, "least_direct_gap_eV": 0.17, "density_g_per_cm3": 6.19, "volume_Å3_per_atom": 13.68, "magnetic_order": "antiferromagnetic", "kind_of_order_is_decided_in_this_method": false, "net_moment_μB_per_formula_unit": 0.0, "dimensions_of_bonding": 3, "is_polar": false, "nearest_neighbours_Å": {"Ru–O": 1.84, "Li–O": 2.08, "Ba–O": 2.82}, "neighbours": {"Li": "6 O (4 at 2.08 and 2 at 2.20 Å) [LiO₆ octahedron]", "Ba1 and Ba2": "12 O at 2.82 to 3.01 Å", "Ru": "6 O at 1.84 to 2.05 Å [RuO₆ octahedron, uneven bonds, angles 78 to 99°]", "O1 and O3": "2 Ru at 2.04 to 2.05 Å (85 to 86° apart) and 4 Ba at 2.88 to 2.93 Å", "O2 and O4": "1 Ru at 1.84 to 1.88 Å, 1 Li at 2.08 to 2.20 Å and 4 Ba at 2.82 to 3.01 Å"}, "shortest_distances_of_other_pairs_Å": {"Ru–Ru": 2.78, "Ba–Ru": 3.42, "Li–Ba": 3.51, "Li–Ru": 3.92}, "lowest_mixture_of_other_formulas": [{"formula": "Ba4Ru3O12", "space_group": "R-3m", "share_of_atoms": 0.422, "formation_energy_eV_per_atom": -2.063, "structure_is_from": "our own calculations"}, {"formula": "Ba5Ru2O9(O2)", "space_group": "C2/c", "share_of_atoms": 0.4, "formation_energy_eV_per_atom": -2.271, "structure_is_from": "the Materials Project"}, {"formula": "Li3RuO4", "space_group": "P2/c", "share_of_atoms": 0.178, "formation_energy_eV_per_atom": -1.808, "structure_is_from": "the Materials Project"}], "energy_above_that_mixture_meV_per_atom": -53}, "measured": ["Measured at an unlisted temperature, in space group P6_3/mmc: a = 5.782 Å and c = 14.149 Å (Stitzer et al., Journal of the American Chemical Society, 2002; COD 4115315). The relaxed volume is 0.2% larger. The relaxed crystal is less symmetric than the measured one: its cell's shape differs by strains of up to 0.5%, and its atoms are displaced by up to 0.13 Å.", "Measured on Ba3LiRu2O9 (P63/mmc): volume 13.65 Å³/atom (293 K, diffraction)."], "structure": {"cell": {"a": 5.774, "b": 10.067, "c": 14.117}, "sites": [["Li", "4a", 0, 0, 0], ["Ba", "4c", 0, 0.0129, 0.25], ["Ba", "8f", 0, 0.325, 0.5905], ["Ru", "8f", 0, 0.3452, 0.1514], ["O", "4c", 0, 0.4952, 0.25], ["O", "8f", 0, 0.1854, 0.083], ["O", "8g", 0.2212, 0.2692, 0.25], ["O", "16h", 0.2418, 0.4207, 0.0856]], "relaxed_in": "r²SCAN", "before_relaxation": {"source": "a measured one from the Crystallography Open Database", "space_group": "P6_3/mmc", "cell": {"a": 5.782, "c": 14.149}, "sites": [["Li", "2a", 0, 0, 0], ["Ba", "2b", 0, 0, 0.25], ["Ba", "4f", "1/3", "2/3", 0.0907], ["Ru", "4f", "1/3", "2/3", 0.6522], ["O", "6h", 0.5172, 0.0344, 0.25], ["O", "12k", 0.1744, 0.3488, 0.5852]]}}, "notes_on_the_results": {"notes": ["The crystal's relaxation began in space group P6_3/mmc with 30 atoms in the primitive cell, and didn't keep that symmetry.", "Through its 6 O, Li shares faces with 8 Ba, and corners with 6 Ru. Through its 12 O, Ba1 shares faces with 2 Li, 6 Ba and 6 Ru, and corners with 12 Ba. Through its 12 O, Ba2 shares faces with 3 Li, 7 Ba and 4 Ru, and corners with 9 Ba and 3 Ru. Through its 6 O, Ru shares faces with 7 Ba and 1 Ru, and corners with 3 Li and 3 Ba.", "No other structure of this formula was found to lie lower.", "The magnetic order is undecided, since the states that were compared may fill their orbitals differently.", "Against the structure on which the magnetic orders were first compared, the lowest one's relaxation shifts atoms by up to 0.13 Å.", "Without a U, the gap in r²SCAN of a compound with moments on an open d shell can be several times too narrow."]}, "run_times": {"relaxation_and_ground_state": ["r²SCAN single point, 3 runs (30 atoms): from 19 s (108 k-points, light settings) to 29 s (32 k-points, spin-polarised) on 4 vCPUs (AMD EPYC), summing to 76 s.", "r²SCAN single point, 19 runs (spin-polarised): from 12 s (30 atoms, 50 k-points, light settings) to 47 s (30 atoms, 324 k-points) on 16 vCPUs (AMD EPYC), summing to 8.1 min.", "r²SCAN relaxation, 3 runs (spin-polarised): from 29 s (30 atoms, 147 k-points, 7 steps) to 61 s (60 atoms, 48 k-points, 7 steps) on 16 vCPUs (AMD EPYC), summing to 2.2 min.", "r²SCAN single point with band energies, 3 runs (60 atoms, 48 k-points, spin-polarised): from 45 s (bands at 12 k-points) to 82 s (bands at 66 k-points) on 16 vCPUs (AMD EPYC), summing to 3.2 min.", "Together these used 3.7 vCPU-hours."]}}